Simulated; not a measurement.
{"formula": "Cs2Ce2ZrSe6", "space_group": "C2/m", "property": "altermagnetism and spin splitting", "method": {"name": "r²SCAN+rVV10", "program": "dft", "known_error": "Its classing of a given order agreed with a second analysis for all 137 antiferromagnets in our tests, so it is as sure as the calculated order and structure."}, "notes": ["These values belong to the calculated collinear order, which may well not be the real one, and another order would have others.", "The remaining notes are on the crystal's structure and ground state.", "r²SCAN leaves the 4f electron of trivalent Ce at the Fermi level, which can make an insulator a metal. A partly filled 4f shell has several states in r²SCAN, and a calculation can end in one that is up to 0.1 eV per atom above the lowest.", "Beside the open 4f shell of trivalent Ce, Eu or Yb, the gap in r²SCAN+rVV10 usually opens at the 4f levels, and was 4 to 8 times too narrow in our tests on five oxides.", "r²SCAN+rVV10 can choose the wrong magnetic order, or give one to a crystal that really has none."], "caution": "The crystal's structure or ground state is in some doubt; see the notes after the results.", "values": {"is_altermagnet": false, "largest_spin_moment_within_a_sphere_μB": 1.01}, "structure": {"cell": {"a": 7.322, "b": 12.558, "c": 8.8, "beta": 106.72}, "sites": [["Cs", "4g", 0, 0.1723, 0], ["Ce", "4h", 0, 0.3334, 0.5], ["Zr", "2c", 0, 0, 0.5], ["Se", "4i", 0.2425, 0, 0.316], ["Se", "8j", 0.219, 0.1536, 0.6852]], "relaxed_in": "r²SCAN+rVV10", "starting_structure": "a calculated one from the Alexandria database"}, "ground_state": {"method": "r²SCAN+rVV10", "program": "dft", "energy_above_hull_meV_per_atom": 27, "magnetic_order": "antiferromagnetic", "kind_of_order_is_decided_in_this_method": false}, "notes_on_the_results": {"notes": ["In the calculated order, spins are opposed in all of the Ce–Ce pairs at 4.18 Å and in all at 4.22 Å. The real crystal's pattern can be another.", "It isn't an altermagnet, since an inversion takes one spin's atoms to the other's, which makes the two spins' bands the same at every k-point. None of the orders that were searched is one.", "The remaining notes are on the crystal's structure and ground state.", "The magnetic order is undecided, since the lowest states are too close to rank with confidence.", "The gap depends on the order: in r²SCAN+rVV10 and on the same k-points, another state, with a net moment of 2.0 μB per formula unit, has a gap that is 0.09 eV narrower."]}}